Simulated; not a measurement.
{"formula": "CoTeCl", "space_group": "C2/m", "property": "band gap", "method": {"name": "HSE06, without phonons or spin–orbit coupling, but for the values that name the coupling", "program": "dft", "known_error": "In our tests on eight compounds of Cr, Fe, Co or Ni without moments, HSE06's gap was always wider than the measured one, by 0.5 to 2.3 eV, about as much as it lay above plain r²SCAN's."}, "notes": ["If this gap lies between the filled and the empty d levels of Co, HSE06 may overstate it, since in pyrite it sets such levels over 1 eV farther apart than GW does (Zhang and Jiang, 2021, Front. Chem. 9, 747972).", "HSE06's band edges were sought on its k-mesh, at points where the ground state's bands lie at or near their edges, and where its own levels pointed to a narrower gap. So a place that symmetry doesn't fix is usually taken from those bands, and is only rough.", "The change that spin–orbit coupling makes to the gap is from HSE06 made self-consistent with it.", "Coordinates of k are in the reciprocal axes of the conventional cell."], "structure": {"cell": {"a": 13.084, "b": 3.502, "c": 6.285, "beta": 116.68}, "sites": [["Co", "4i", 0.2504, 0, 0.239], ["Te", "4i", 0.1365, 0, 0.4695], ["Cl", "4i", 0.3588, 0, 0.0249]], "relaxed_in": "r²SCAN+rVV10", "starting_structure": "a calculated one, made by putting other elements into a structure from the Materials Project or the Crystallography Open Database and relaxing it with the learned potential PET-OMat"}, "values": {"band_gap_eV": 1.6, "gap_type": "indirect", "valence_top_at": "near k = (0, 0.22, 0)", "conduction_bottom_at": "near k = (0.79, 0, −0.46)", "least_direct_gap_eV": 1.93, "least_direct_gap_at": "near k = (0.35, 0.26, 0.34)", "band_gap_with_spin_orbit_eV": 1.58, "least_direct_gap_with_spin_orbit_eV": 1.9}, "ground_state": {"method": "r²SCAN+rVV10", "program": "dft", "energy_above_hull_meV_per_atom": 123, "band_gap_eV": 0.95, "band_gap_with_spin_orbit_eV": 0.93, "magnetic_order": "none"}, "run_times": {"this_property": ["HSE06 single point with band energies, 2 runs (6 atoms): 13 s (135 k-points, bands at 13 k-points) and 16 s (36 k-points, bands at 4 k-points) on 16 vCPUs.", "HSE06+SOC single point with band energies (6 atoms, 36 k-points, bands at 4 k-points): 61 s on 16 vCPUs (Intel Xeon).", "Together these used 24 vCPU-minutes."]}}